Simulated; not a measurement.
{"material": "amorphous Nb₃₈Ti₂₈W₁₈Zr₁₆ oxide", "family": "optical oxide films and glasses", "design": {"base": "Nb", "second": "Ti", "second_percent": 28, "third": "Zr", "third_percent": 16, "fourth": "W", "fourth_percent": 18}, "nominal_atomic_percent": {"Nb": 11.28, "O": 70.33, "Ti": 8.31, "W": 5.34, "Zr": 4.75}, "method": "One cell of this glass, which learned potentials quenched from the melt and DFT then relaxed. One cell's values scatter about the glass's. Springs kept the hot anions from pairing. So fast a quench leaves more disorder than a real glass has, and the composition may really crystallise or unmix. VASP then calculated the cells in r²SCAN+rVV10 at one k-point, without spin. A cell counts as relaxed if no force is over 0.15 eV/Å. A learned potential proposes how the ions follow a strain or a field, and directions in which it slides are pinned. That can leave one cell's modulus a fifth too high. The moduli are Voigt's averages, an upper bound. Neighbours are counted within 1.32 times the cation's usual distance to its three nearest anions, and their means are over the cations. The mean bond length averages each kind of bond's median. The formation energy is from the elements' crystals and molecules, whose runs had their own cutoff and k-meshes, with no correction. The electrons' responses are plain r²SCAN's. The spectrum is of independent electrons on a finer mesh, with the empty bands raised by HSE06's shift. Tauc's line is fitted where α is 30,000 to 200,000 per cm, and no gap is given where it ends well below the cells' lowest transitions. The index is at 633 nm, from ε∞ in a finite field, with that spectrum's dispersion.", "check_against_measurements": {"summary": "Against measurements on dense films and bulk glasses of oxides and oxynitrides, this method's mean error, and its root-mean-square error in a change, were: density 1% low and 5% (45 cases); Young's modulus 18% low and 21% (29 cases); index 1% high and 3% (34 cases); dielectric constant κ 3% low and 37% (76 cases); Tauc gap 13% low and 23% (31 cases, and 1 with no value). Over amorphous materials of all sorts, they were 1% high and 2% for 50 bond lengths, and 1% high and 13% for 53 coordination numbers. No formation energy or thermal conductivity was compared.", "properties": {"density": {"bar": "met", "least_change_taken_as_resolved": "12%"}, "Young's modulus": {"bar": "missed, with an error in a change of 21% (23% among films), against a bar of 11% and 64% for predicting no change", "least_change_taken_as_resolved": "26%"}, "refractive index": {"bar": "missed, with an error in a change of 4.1% among films, against a bar of 3.5% and 19% for predicting no change", "least_change_taken_as_resolved": "7%"}, "dielectric constant κ": {"bar": "missed, with an error in a change of 37% (45% among films), against a bar of 15% and 90% for predicting no change", "least_change_taken_as_resolved": "57%"}, "Tauc gap": {"bar": "missed, with an error in a change of 23%, against a bar of 9% and 39% for predicting no change", "least_change_taken_as_resolved": "26%"}, "mean bond length": {"bar": "missed, with an error in a change of 2.7% among films, against a bar of 2% and 22% for predicting no change", "least_change_taken_as_resolved": "4%"}, "mean coordination number": {"bar": "missed, with an error in a change of 13% (15% among films), against a bar of 10% and 69% for predicting no change", "least_change_taken_as_resolved": "17%"}}}, "atoms_in_the_cell": {"Nb": 12, "O": 71, "Ti": 8, "W": 5, "Zr": 5}, "density_g_per_cm3": 4.679, "youngs_modulus_gpa": 82.444, "mean_coordination": 5.833, "mean_bond_length_angstrom": 1.976, "formation_energy_ev_per_atom": -2.935, "static_dielectric_constant": 20.285, "refractive_index": 2.163, "tauc_gap_ev": 4.02, "bulk_modulus_gpa": 52.243, "shear_modulus_gpa": 33.325, "electronic_dielectric_constant": 4.429, "hse06_gap_between_levels_at_gamma_ev": 3.935, "failures": [], "structure_from_the_learned_potential": {"cubic_cell_side_angstrom": 11.259, "positions_angstrom": {"Nb": [[8.073, 3.4, 9.474], [7.169, 4.259, 6.203], [9.737, 5.483, 4.318], [9.375, 0.748, 11.159], [4.15, 10.432, 3.631], [10.079, 10.621, 6.538], [7.616, 1.207, 7.259], [8.814, 4.952, 1.23], [10.444, 3.068, 6.346], [5.401, 9.713, 6.857], [1.361, 1.433, 8.231], [3.153, 7.057, 3.014]], "O": [[4.143, 10.924, 1.777], [6.404, 3.907, 10.298], [6.572, 8.275, 6.81], [5.18, 0.834, 10.768], [2.598, 5.431, 6.349], [10.677, 9.682, 8.044], [0.254, 5.461, 3.992], [6.405, 7.084, 1.759], [10.686, 1.749, 0.895], [8.628, 6.098, 2.955], [9.252, 4.954, 9.311], [7.901, 5.986, 11.076], [11.073, 2.515, 8.076], [10.009, 10.322, 11.092], [4.63, 8.591, 2.763], [7.641, 6.013, 5.366], [9.473, 1.149, 6.094], [2.478, 5.582, 2.094], [0.773, 0.258, 7.008], [10.648, 0.617, 3.15], [1.322, 2.848, 2.055], [11.097, 4.771, 6.469], [4.646, 0.709, 4.412], [8.865, 9.467, 5.642], [6.257, 0.022, 6.465], [6.384, 6.906, 9.516], [4.302, 4.429, 0.263], [10.031, 7.079, 5.315], [8.489, 10.916, 7.758], [0.967, 0.927, 10.046], [5.907, 10.232, 8.946], [7.304, 5.069, 7.988], [6.766, 2.382, 5.758], [4.027, 3.896, 8.626], [6.407, 10.479, 3.011], [10.173, 6.253, 0.908], [0.433, 8.213, 10.331], [7.117, 7.986, 4.002], [0.083, 2.618, 4.738], [3.455, 1.222, 8.919], [2.478, 8.327, 1.721], [7.782, 0.483, 0.726], [6.494, 4.263, 4.222], [1.364, 11.247, 1.596], [3.404, 9.904, 10.577], [5.314, 4.731, 6.54], [8.767, 3.418, 0.054], [2.206, 2.826, 7.245], [8.938, 1.61, 9.514], [2.262, 10.446, 3.855], [9.806, 3.807, 2.59], [8.542, 8.865, 1.665], [8.563, 3.087, 7.409], [6.005, 1.78, 2.186], [3.711, 10.104, 7.821], [6.589, 2.061, 8.595], [3.916, 2.975, 5.404], [6.902, 4.795, 1.757], [4.539, 9.364, 5.266], [0.618, 7.247, 7.585], [2.138, 7.447, 4.497], [8.849, 7.325, 7.652], [4.378, 7.276, 0.183], [4.774, 6.181, 3.622], [3.965, 3.377, 2.838], [2.852, 2.44, 0.114], [11.154, 9.034, 2.346], [9.25, 7.765, 9.984], [11.2, 10.084, 4.922], [8.999, 3.899, 5.18], [5.981, 9.463, 0.734]], "Ti": [[8.129, 7.838, 5.874], [5.949, 0.29, 1.268], [6.585, 5.984, 3.445], [4.013, 8.866, 0.852], [11.02, 2.501, 2.907], [10.807, 8.067, 8.778], [1.299, 1.417, 0.548], [2.968, 3.876, 1.552]], "W": [[3.606, 4.034, 6.799], [0.51, 10.45, 3.22], [8.085, 6.469, 9.138], [4.317, 10.887, 9.426], [6.898, 8.817, 2.301]], "Zr": [[5.832, 5.843, 0.127], [5.407, 2.549, 3.965], [10.33, 8.249, 0.522], [0.88, 6.484, 5.804], [4.596, 2.824, 10.183]]}}, "structure_relaxed_by_dft": {"cubic_cell_side_angstrom": 11.248, "positions_angstrom": {"Nb": [[8.081, 3.478, 9.487], [7.141, 4.237, 6.24], [9.74, 5.374, 4.358], [9.37, 0.796, 11.115], [4.174, 10.414, 3.658], [10.037, 10.61, 6.54], [7.59, 1.198, 7.352], [8.808, 4.966, 1.236], [10.388, 3.009, 6.308], [5.478, 9.671, 6.87], [1.296, 1.514, 8.24], [3.178, 7.05, 3.021]], "O": [[4.159, 10.906, 1.781], [6.403, 3.878, 10.329], [6.605, 8.214, 6.803], [5.17, 0.82, 10.766], [2.532, 5.424, 6.341], [10.756, 9.593, 7.934], [0.262, 5.462, 3.97], [6.447, 7.065, 1.75], [10.678, 1.739, 0.936], [8.619, 6.027, 2.987], [9.289, 4.997, 9.251], [7.899, 5.914, 11.014], [11.045, 2.661, 8.099], [9.995, 10.356, 11.047], [4.661, 8.576, 2.768], [7.711, 5.939, 5.401], [9.394, 1.162, 6.1], [2.497, 5.578, 2.1], [0.637, 0.393, 6.999], [10.628, 0.599, 3.172], [1.33, 2.864, 2.043], [10.885, 4.804, 6.324], [4.656, 0.702, 4.447], [8.812, 9.491, 5.604], [6.358, 11.224, 6.432], [6.387, 6.966, 9.521], [4.29, 4.436, 0.221], [10.007, 7.098, 5.248], [8.538, 10.882, 7.812], [0.87, 0.995, 10.046], [5.944, 10.289, 8.918], [7.234, 5.044, 8.066], [6.688, 2.384, 5.833], [4.018, 3.896, 8.591], [6.421, 10.46, 3.042], [10.129, 6.287, 0.925], [0.447, 8.205, 10.325], [7.134, 7.928, 4.015], [0.09, 2.612, 4.722], [3.424, 1.208, 8.915], [2.489, 8.339, 1.752], [7.8, 0.503, 0.718], [6.506, 4.233, 4.222], [1.369, 11.243, 1.613], [3.409, 9.883, 10.561], [5.296, 4.76, 6.507], [8.845, 3.407, 0.039], [2.198, 2.816, 7.205], [8.838, 1.627, 9.453], [2.283, 10.435, 3.862], [9.81, 3.814, 2.603], [8.538, 8.882, 1.674], [8.511, 3.102, 7.427], [6.021, 1.762, 2.197], [3.742, 10.054, 7.812], [6.474, 2.047, 8.603], [3.875, 3.022, 5.342], [6.893, 4.767, 1.746], [4.596, 9.36, 5.279], [0.59, 7.096, 7.633], [2.151, 7.448, 4.498], [8.867, 7.314, 7.624], [4.389, 7.273, 0.235], [4.795, 6.173, 3.628], [4.003, 3.351, 2.772], [2.858, 2.434, 0.102], [11.152, 9.03, 2.338], [9.234, 7.785, 9.985], [11.199, 10.037, 4.939], [8.925, 3.751, 5.126], [6.001, 9.456, 0.74]], "Ti": [[8.166, 7.824, 5.787], [5.951, 0.294, 1.255], [6.603, 5.945, 3.444], [4.002, 8.882, 0.864], [11.013, 2.488, 2.879], [10.811, 8.014, 8.768], [1.31, 1.418, 0.561], [2.979, 3.879, 1.519]], "W": [[3.582, 4.051, 6.769], [0.519, 10.435, 3.244], [8.079, 6.501, 9.107], [4.309, 10.877, 9.395], [6.887, 8.807, 2.308]], "Zr": [[5.826, 5.836, 0.125], [5.403, 2.535, 3.974], [10.326, 8.289, 0.517], [0.834, 6.51, 5.768], [4.605, 2.812, 10.139]]}}, "run_times": ["melt and quench on the learned potential PET-MAD-S 1.6 (with VASP's single points, to correct its pressure), 6 runs (98 to 101 atoms): 3,977 to 8,525 s each on 4 vCPUs (AMD EPYC, Intel Xeon).", "r²SCAN+rVV10 relaxation in VASP, 6 runs (98 to 101 atoms): 600 to 4,103 s each on 16 vCPUs (AMD EPYC, Intel Xeon).", "r²SCAN response to a field in VASP, 4 runs (98 to 101 atoms): 1,848 to 11,251 s each on 16 vCPUs (AMD EPYC, Intel Xeon).", "r²SCAN+rVV10 force constants in VASP, 4 runs (98 to 101 atoms): 913 to 1,241 s each on 16 vCPUs (AMD EPYC).", "r²SCAN+rVV10 elastic constants in VASP, 6 runs (98 to 101 atoms): 1,010 to 2,121 s each on 16 vCPUs (AMD EPYC, Intel Xeon).", "HSE06 levels in VASP, 4 runs (98 to 101 atoms): 352 to 788 s each on 16 vCPUs (AMD EPYC, Intel Xeon).", "r²SCAN optical spectrum in VASP, 4 runs (98 to 101 atoms): 720 to 1,583 s each on 16 vCPUs (AMD EPYC, Intel Xeon)."]}